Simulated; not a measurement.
{"formula": "YZrZn2", "space_group": "P4/mmm", "property": "magnetic moments under pressure", "method": {"name": "r²SCAN, from cells of slightly less and more volume with the shape and atoms relaxed, at 0 K", "program": "dft", "known_error": "In our tests of r²SCAN on three strongly magnetic metals, the net moment's fall with pressure was within 12% of the measured one in two of them, but three times too small in YFe₂, and in 29 crystals whose d ln m/d ln V was 1 or more, another meta-GGA found no magnetic order in half, and typically differed by a factor of two in the rest."}, "notes": ["The remaining notes are on the crystal's structure and ground state.", "r²SCAN can give a metal moments that are too large, or that the real one lacks, and can choose the wrong order."], "structure": {"cell": {"a": 4.888, "c": 3.412}, "sites": [["Y", "1a", 0, 0, 0], ["Zr", "1c", 0.5, 0.5, 0], ["Zn", "2e", 0, 0.5, 0.5]], "relaxed_in": "r²SCAN", "starting_structure": "a calculated one from the Alexandria database"}, "values": {"log_moment_slope_with_log_volume": 2.32, "hydrostatic_bulk_modulus_GPa": 83.8}, "ground_state": {"method": "r²SCAN", "program": "dft", "energy_above_hull_meV_per_atom": 67, "magnetic_order": "antiferromagnetic"}, "notes_on_the_results": {"notes": ["With 2% less and more volume (steps of 0.02 in ln V), and the shape and atoms relaxed, in the same magnetic order, the pressure changes by +1.75 and −1.60 GPa, which is a bulk modulus of 83.8 GPa. Each 1% of volume changes a by 0.30% and c by 0.40%.", "The integral of the spin density's size, which is 0.29 μB per atom, changes by −4.44% when squeezed and by +4.85% when stretched, so d ln m/d ln V is 2.32."]}, "run_times": {"this_property": ["r²SCAN relaxation in a fixed cell, 7 runs (8 atoms, 500 k-points, spin-polarised, 1 step): 10 to 22 s each on 16 vCPUs, summing to 1.9 min."]}}